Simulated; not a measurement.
{"series": "The resistance of grain boundaries in NiAl (CsCl type): symmetric tilt about [001]", "what_changes": "the tilt angle, which is 0° on (100). A member keeps its usual name, which may be another description of the same boundary.", "about": "These values are gathered from the members' own records, and the series may have further members that aren't given here. A pair of members is compared in the methods that have both. The methods disagree on it if two put it in opposite orders, each by more than any stated margin, and it's otherwise too close to tell if one is within that margin. Signs are counted likewise. A percentage is null where the mean size is within the margin. Agreement between methods doesn't show that they're right.", "quantities": [{"quantity": "the specific resistance at 300 K, in fΩ m²", "methods_and_checks": ["Landauer transmission from plane-wave DFT, in r²SCAN, PBEsol and LAK (the meta-GGA of Lebeda, Aschebrock and Kümmel), across one flat, ordered boundary that r²SCAN relaxed from potentials' proposals. The resistance leaves out the perfect crystals' ballistic one. We found no usable measurement of the resistance of a boundary or fault in such a compound. On elemental metals' clean boundaries this method missed its lab check, as in earlier studies, since real polycrystals resisted up to several times as much."], "members": [{"member": "Σ37 (610)[001] symmetric tilt boundary, at 18.9°", "r²SCAN": 0.475, "PBEsol": 0.458, "LAK": 0.499}, {"member": "Σ13 (510)[001] symmetric tilt boundary, at 22.6°", "r²SCAN": 0.476, "PBEsol": 0.459, "LAK": 0.498}, {"member": "Σ17 (410)[001] symmetric tilt boundary, at 28.1°", "r²SCAN": 0.607, "PBEsol": 0.587, "LAK": 0.635}, {"member": "Σ5 (310)[001] symmetric tilt boundary, at 36.9°", "r²SCAN": 0.574, "PBEsol": 0.556, "LAK": 0.594}, {"member": "Σ29 (520)[001] symmetric tilt boundary, at 43.6°", "r²SCAN": 0.822, "PBEsol": 0.783, "LAK": 0.87}, {"member": "Σ5 (210)[001] symmetric tilt boundary, at 53.1°", "r²SCAN": 0.816, "PBEsol": 0.782, "LAK": 0.849}, {"member": "Σ17 (530)[001] symmetric tilt boundary, at 61.9°", "r²SCAN": 0.793, "PBEsol": 0.748, "LAK": 0.859}, {"member": "Σ25 (430)[001] symmetric tilt boundary, at 73.7°", "note": "The bicrystal in which it was searched was distorted even in its grains' middles, so thicker grains may have another form.", "r²SCAN": 0.468, "PBEsol": 0.441, "LAK": 0.509}], "agreement": {"margin": 0.02, "all methods": {"on_each_member's_sign": {"agree": 8, "disagree": 0}, "on_each_pair's_order": {"agree": 22, "disagree": 0, "too_close_to_tell": 6}}, "PBEsol against r²SCAN": {"on_each_member's_sign": {"agree": 8, "disagree": 0}, "on_each_pair's_order": {"agree": 24, "disagree": 0, "too_close_to_tell": 4}, "mean_difference": -0.0271, "mean_absolute_difference_as_percent_of_the_mean_size": 4.3, "mean_absolute_difference_in_changes_between_members_as_percent_of_their_mean_size": 7.0}, "LAK against r²SCAN": {"on_each_member's_sign": {"agree": 8, "disagree": 0}, "on_each_pair's_order": {"agree": 22, "disagree": 0, "too_close_to_tell": 6}, "mean_difference": 0.0353, "mean_absolute_difference_as_percent_of_the_mean_size": 5.6, "mean_absolute_difference_in_changes_between_members_as_percent_of_their_mean_size": 9.8}}}]}